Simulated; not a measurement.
{"formula": "Ba2PbUO6", "space_group": "Fm-3m", "property": "large polarons", "method": {"name": "r²SCAN, by Fröhlich's model and Feynman's solution of it, from the band masses, the Born charges and the vibrations at Γ", "program": "dft", "known_error": "In our tests on six simple semiconductors and halides, the electrons' coupling lay within 20% of the value that follows from measurements in five (listed by Devreese, arXiv:cond-mat/0004497) and was half of it in CuCl (whose measured phonon we took from memory), and holes, edges of d or f bands and compounds of Pb, Bi or Po weren't tested."}, "notes": ["Spin–orbit coupling is left out. Where an edge is made of the levels of Pb or U, other than s levels, it can change that carrier's mass severalfold, and the other values change with the mass.", "Masses are in electron masses, at the polar phonons' energy from each band edge, and α is the Fröhlich coupling. The model leaves out short-range forces, which can trap a carrier whatever its α.", "The remaining notes are on the crystal's structure and ground state.", "Where empty 5f levels set the gap, that in r²SCAN can be far narrower than a hybrid functional's, and we haven't tested it against measurement.", "With spin–orbit coupling a gap in r²SCAN is usually too narrow, so it needn't be nearer the real one than the gap without."], "caution": "Some of these results are doubtful; see the notes after them.", "structure": {"cell": {"a": 8.961}, "sites": [["Ba", "8c", 0.25, 0.25, 0.25], ["Pb", "4a", 0, 0, 0], ["U", "4b", 0.5, 0.5, 0.5], ["O", "24e", 0.2686, 0, 0]], "relaxed_in": "r²SCAN", "starting_structure": "a calculated one from the Materials Project"}, "values": {"electron_frohlich_coupling": null, "electron_polaron_binding_meV": null, "electron_polaron_mass_m_e": null, "hole_frohlich_coupling": null, "hole_polaron_binding_meV": null, "hole_polaron_mass_m_e": null, "mean_longitudinal_polar_phonon_meV": null}, "ground_state": {"method": "r²SCAN", "program": "dft", "energy_above_hull_meV_per_atom": 115, "magnetic_order": "none"}, "notes_on_the_results": {"notes": ["A vibration at Γ is imaginary, at 175i cm⁻¹, so the crystal would distort. That vibration's kinetic energy is 100% O.", "ε∞ is 5.31. What follows is for the undistorted crystal, and leaves out any vibration that stays imaginary with the long wave's own field. By the others, 1/ε∞ − 1/ε₀, as a mean over directions, is 0.230, which is over 1/ε∞, as it can be only in an unstable crystal. The longitudinal polar modes that screen most lie between 8 and 80 meV. One mean stands for them only roughly. Of all this, only ε∞ counts as a value.", "Electrons, at L: the conductivity mass is 110, and α uses ⟨√m⟩² = 110. Summed over the polar modes, α is 63.75, and with a mean phonon of 25 meV the length √(ħ/2mω) is 1.2 Å. The polaron is bound by 10900 meV, and its mass is 36000000. The polaron's binding and mass are unsure, since so strongly coupled a carrier may well trap itself and hop, which a large polaron's model doesn't describe. None of these numbers for the electrons counts as a value, since the crystal would distort, and since in r²SCAN another valley at X, or a flat stretch of the band, lies within 0.05 eV of their edge, and the model leaves that out.", "Holes, at L: the conductivity mass is 1.9, and α uses ⟨√m⟩² = 2.1. Summed over the polar modes, α is 8.71, and with a mean phonon of 25 meV the length √(ħ/2mω) is 8.6 Å. The polaron is bound by 275 meV, and its mass is 150. The polaron's binding and mass are unsure, since so strongly coupled a carrier may well trap itself and hop, which a large polaron's model doesn't describe. None of these numbers for the holes counts as a value, since the crystal would distort.", "With so narrow a calculated gap, ε∞ and a light band's mass can be far off, and the polarons' values with them."]}, "run_times": {"this_property": ["r²SCAN DFPT Γ-point phonons, permittivity and Born charges with their ground state (10 atoms, 5×5×5 k-mesh, 6×6×6 k-mesh for the field's response in a reduced basis, 10×10×10 k-mesh for the sum of the electric susceptibility): 96 s on 16 vCPUs (Intel Xeon).", "r²SCAN single point with band energies, 3 runs (10 atoms, 4×4×4 k-mesh): from 10 s (bands at 9 k-points) to 22 s (bands at 35 k-points) on 4 vCPUs (Intel Xeon), summing to 43 s.", "Together these used 28 vCPU-minutes."]}}